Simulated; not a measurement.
{"formula": "La2CuSiN", "space_group": "P2_1/m", "property": "orbital make-up of the electronic states", "method": {"name": "r²SCAN, with Löwdin's projections of the states", "program": "our DFT code", "known_error": "In our tests on 61 crystals, our DFT code and VASP agreed within 0.05 eV on a centre and 1 point on a share nine times in ten, but another choice of orbitals often changes a share by 10 to 60% of itself, and typically moves a centre by 0.1 eV, or by 0.3 for an early metal's d and 0.7 for a metal's p."}, "notes": ["Our DFT code projects the states on free atoms' orbitals, made orthogonal by Löwdin's method, and our own script averages over energy, so counts and shares are approximate.", "A shell's centre is the mean energy of the middle 80% of its filled states, over all its element's atoms, and its marks are the means around their 10% and 90% points. Its count includes its share of the bonds, so a formally empty shell has one too.", "What a shell has below the lowest energy that is counted, as in the 2s bands of N, O and F, is left out, so its count can be short.", "Energies are from the Fermi level, and states are counted down to −12 eV. A shell may have gaps between its marks, so its centre is a mean and needn't be a level. Weight in a distant band can pull a mark far out, and the centre too.", "Densities of states are of both spins, and are converged to about 5%, except beside narrow peaks and in dips. Those at the Fermi level are averaged over about 0.1 eV, so beside a steep edge they take in its tail.", "The rest of the states lies in shells that aren't named, such as most elements' outer s, or in no orbital, as between the atoms. Most metals' empty p shells aren't projected on, so their neighbours' counts and shares take in part of that weight.", "The d shell of La is wide enough to take in part of the neighbours' states, so its weight in the filled states and at the Fermi level can be too high.", "The f shell of La is empty in the free atom, so its count is mixed in from other states, and its weight in the filled states and at the Fermi level depends much on the projection."], "values": {"filled_shells": {"La 5d": {"electrons_per_atom": 1.8, "centre_eV": -2.44, "lower_mark_eV": -5.6, "upper_mark_eV": -0.6}, "La 4f": {"electrons_per_atom": 0.2, "centre_eV": -2.03, "lower_mark_eV": -4.4, "upper_mark_eV": -0.6}, "Cu 3d": {"electrons_per_atom": 9.6, "centre_eV": -3.49, "lower_mark_eV": -4.3, "upper_mark_eV": -2.1}, "Si 3p": {"electrons_per_atom": 3.3, "centre_eV": -1.78, "lower_mark_eV": -4.0, "upper_mark_eV": -0.6}, "N 2p": {"electrons_per_atom": 4.0, "centre_eV": -3.18, "lower_mark_eV": -4.5, "upper_mark_eV": -1.5}}, "states_at_the_fermi_level_per_eV_per_atom": 0.37, "mean_states_per_eV_per_atom_in_ranges_from_the_fermi_level": {"−1.5 to 0 eV": 0.61, "−0.3 to 0 eV": 0.25, "0 to 0.3 eV": 0.51, "0 to 1.5 eV": 0.49}, "shares_at_the_fermi_level_percent": {"La 5d": 63, "Si 3p": 16, "Cu 3d": 6, "La 4f": 4, "N 2p": 3, "the rest": 7}, "states_at_the_fermi_level_per_eV_per_atom_of_its_element": {"La 5d": 0.58, "La 4f": 0.039, "Cu 3d": 0.1, "Si 3p": 0.3, "N 2p": 0.062}}, "structure": {"cell": {"a": 6.679, "b": 3.973, "c": 8.342, "beta": 107.62}, "sites": [["La", "2e", 0.2015, 0.25, 0.3873], ["La", "2e", 0.2152, 0.25, 0.962], ["Cu", "2e", 0.536, 0.25, 0.7515], ["Si", "2e", 0.669, 0.25, 0.302], ["N", "2e", 0.8449, 0.25, 0.835]], "relaxed_in": "r²SCAN", "starting_structure": "a calculated one from the Alexandria database"}, "ground_state": {"method": "r²SCAN", "program": "our DFT code", "energy_above_hull_meV_per_atom": 92, "magnetic_order": "none"}, "notes_on_the_results": {"notes": ["Within 1.5 eV of the Fermi level the density of states, per eV and atom and averaged over about 0.1 eV, is highest (1.07) at −0.80 eV. It stays above half of that from −1.58 to −0.63 eV, which reaches beyond those 1.5 eV. Within 1.5 eV of the Fermi level it is lowest (0.17) at −0.35 eV."]}, "run_times": {"this_property": ["Our DFT code, r²SCAN single point with density of states (10 atoms, 270 k-points, 1,683-point k-mesh for the density of states): 30 s on 16 vCPUs (AMD EPYC)."]}}